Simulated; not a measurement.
{"formula": "LiDyZrS4", "space_group": "Imma", "property": "band gap", "method": {"name": "HSE06, without phonons or spin–orbit coupling", "program": "our DFT code", "known_error": "In our tests on six semiconductors with 4f electrons in the core, HSE06's gap was narrower than the measured one, mostly an edge of absorption, by 0.35 eV on average and by up to 0.6."}, "notes": ["Real 4f levels can lie within the gap, and absorb light below it.", "The remaining notes are on the crystal's structure and ground state.", "Dy is calculated as trivalent, with its 4f electrons held in the core, so their moment and levels are left out. Its PAW file is pslibrary's, regenerated with an added f projector that was set by agreement with VASP."], "values": {"band_gap_eV": 2.01, "gap_type": "direct", "valence_top_at": "Γ", "conduction_bottom_at": "Γ", "least_direct_gap_eV": 2.01}, "structure": {"cell": {"a": 7.561, "b": 7.858, "c": 10.942}, "sites": [["Li", "4e", 0, 0.25, 0.6213], ["Dy", "4a", 0, 0, 0], ["Zr", "4c", 0.25, 0.25, 0.25], ["S", "8h", 0, 0.0232, 0.2496], ["S", "8i", 0.2459, 0.25, 0.016]], "relaxed_in": "r²SCAN", "starting_structure": "a calculated one from the Alexandria database"}, "ground_state": {"method": "r²SCAN", "program": "our DFT code", "energy_above_hull_meV_per_atom": 4, "band_gap_eV": 1.48, "magnetic_order_without_4f_moments": "none"}, "run_times": {"this_property": ["Our DFT code, HSE06 single point with band energies (14 atoms, 48 k-points, bands at 2 k-points): 2.0 min on 16 vCPUs (Intel Xeon)."]}}